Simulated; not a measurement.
{"formula": "MnAsS4", "space_group": "C2/m", "property": "phonon spectrum", "method": {"name": "harmonic phonons by finite displacements in r²SCAN+rVV10", "program": "The DFT code for the forces and phonopy 4.13 for the interpolation, with our own scripts for the force constants and sums", "known_error": "In our tests on crystals that r²SCAN makes magnetic metals, the highest optical frequency at Γ, without any longitudinal shift, was typically 4% from the measured one and at worst 19% (12 crystals), but it gave a stable ferromagnet (hcp Co) a large imaginary mode in two programs."}, "notes": ["The force constants are from frozen waves at 6 distinct wavevectors, on a superlattice that is at least 6 Å across. The softest waves were calculated again with more k-points.", "The electrons are smeared by 0.15 eV, which weakens any anomaly that comes from the Fermi surface.", "The sums over the modes are given whether or not the crystal survives to each temperature, and leave out anharmonicity, thermal expansion, the electrons' part and the spins' part.", "The k-points can move a metal's low modes far: in our tests a denser mesh raised one by half in one metal, and made a large imaginary one real in another.", "An instability that the Fermi surface causes between the calculated wavevectors could be missed, as could a weak one to a uniform strain.", "The Debye temperature is that of a Debye spectrum with the same mean frequency, and can lie far from the usual one, which rests on the sound waves.", "The dispersion's lines are in the reciprocal axes of the conventional cell, and run from Γ up to the wave that doubles the primitive cell. A point with * is interpolated, which is least sure for the lowest branches, and can make a real mode imaginary. On a superlattice under 10 Å across, a low mode with * can be off by half or more, as one was in our test of HfVGe.", "Wavevectors q are in the reciprocal axes of the conventional cell.", "The remaining notes are on the crystal's structure and ground state.", "Without a U, r²SCAN+rVV10 can turn an insulating sulfide or selenide with moments into a metal, as r²SCAN did GaV₄S₈ in our tests, though most such metals had no gap in HSE06 either.", "r²SCAN+rVV10 can give a metal moments that are too large, or that the real one lacks, and can choose the wrong order."], "caution": "Some of these results are doubtful; see the notes after them.", "values": {"has_imaginary_modes": false, "highest_frequency_cm-1": 388, "optical_frequencies_at_gamma_cm-1": [130, 134, 202, 206, 241, 249, 262, 270, 271, 279, 281, 302, 321, 352, 383], "frequencies_at_zone_boundary_cm-1": {"q = (1, 0, 0)": [26, 31, 57, 128, 130, 207, 208, 239, 247, 262, 262, 272, 276, 285, 298, 317, 357, 388], "q = (1, 0, 1/2)": [65, 79, 92, 116, 158, 171, 189, 246, 248, 252, 269, 281, 301, 306, 309, 332, 334, 357], "q = (0, 0, 1/2)": [70, 80, 91, 114, 163, 169, 186, 245, 247, 254, 269, 281, 304, 308, 311, 331, 339, 354], "q = (1/2, 1/2, 1/2)": [92, 129, 149, 158, 189, 220, 235, 243, 254, 259, 262, 264, 267, 274, 300, 306, 353, 358], "q = (1/2, 1/2, 0)": [96, 135, 138, 201, 202, 213, 213, 241, 254, 261, 276, 284, 289, 294, 299, 301, 331, 333]}, "dispersion_cm-1": {"(ζ, 0, 0)": {"ζ = 0": [0, 0, 0, 130, 134, 202, 206, 241, 249, 262, 270, 271, 279, 281, 302, 321, 352, 383], "ζ = 1/4*": [10, 12, 22, 130, 133, 203, 207, 241, 249, 261, 270, 270, 279, 282, 302, 320, 353, 383], "ζ = 1/2*": [18, 22, 40, 130, 131, 205, 207, 240, 248, 261, 267, 271, 278, 283, 300, 319, 354, 385], "ζ = 3/4*": [24, 29, 53, 129, 130, 206, 208, 240, 247, 261, 264, 272, 277, 284, 299, 318, 356, 387], "ζ = 1": [26, 31, 57, 128, 130, 207, 208, 239, 247, 262, 262, 272, 276, 285, 298, 317, 357, 388]}, "(0, ζ, 0)": {"ζ = 0": [0, 0, 0, 130, 134, 202, 206, 241, 249, 262, 270, 271, 279, 281, 302, 321, 352, 383], "ζ = 1/4*": [69, 83, 136, 149, 193, 206, 224, 236, 259, 265, 271, 274, 281, 281, 293, 324, 326, 355], "ζ = 1/2*": [96, 134, 139, 200, 203, 212, 213, 242, 254, 261, 277, 284, 290, 293, 299, 301, 331, 333], "ζ = 3/4*": [79, 90, 134, 151, 192, 209, 225, 238, 256, 262, 269, 276, 281, 282, 290, 322, 328, 359], "ζ = 1": [26, 31, 57, 128, 130, 207, 208, 239, 247, 262, 262, 272, 276, 285, 298, 317, 357, 388]}, "(0, 0, ζ)": {"ζ = 0": [0, 0, 0, 130, 134, 202, 206, 241, 249, 262, 270, 271, 279, 281, 302, 321, 352, 383], "ζ = 1/8*": [11, 30, 48, 129, 130, 200, 207, 242, 250, 260, 270, 274, 277, 287, 304, 319, 353, 379], "ζ = 1/4*": [27, 58, 92, 118, 125, 194, 204, 244, 252, 254, 269, 279, 283, 296, 310, 315, 354, 370], "ζ = 3/8*": [50, 80, 99, 119, 132, 188, 191, 244, 249, 253, 269, 281, 296, 306, 312, 320, 349, 358], "ζ = 1/2": [70, 80, 91, 114, 163, 169, 186, 245, 247, 254, 269, 281, 304, 308, 311, 331, 339, 354]}}, "density_of_states": {"bin_width_cm-1": 20, "percent_of_modes": [0, 1, 1, 2, 5, 3, 7, 3, 3, 5, 7, 5, 14, 14, 12, 7, 5, 6, 1, 0]}, "mean_frequency_cm-1": 234, "mean_frequency_by_element_cm-1": {"Mn": 241, "As": 168, "S": 249}, "debye_temperature_of_the_mean_frequency_K": 450, "widest_gap_cm-1": 0, "zero_point_energy_meV_per_atom": 43.6, "vibrational_free_energy_meV_per_atom": {"50 K": 43, "100 K": 41, "200 K": 29, "298 K": 7, "600 K": -100, "1000 K": -302}, "vibrational_entropy_J_per_K_mol_atoms": {"50 K": 1.6, "100 K": 6.3, "200 K": 17.1, "298 K": 25.4, "600 K": 41.8, "1000 K": 54.3}, "isochoric_heat_capacity_J_per_K_mol_atoms": {"50 K": 3.4, "100 K": 11.0, "200 K": 19.5, "298 K": 22.2, "600 K": 24.2, "1000 K": 24.7}, "isochoric_specific_heat_at_298_K_J_per_g_K": 0.517, "mean_on_site_force_constant_N_per_m": {"Mn": 218, "As": 155, "S": 126}, "rms_displacement_along_one_axis_at_298_K_Å": {"Mn": 0.081, "As": 0.091, "S": 0.09}, "rms_displacement_along_one_axis_at_0_K_Å": {"Mn": 0.041, "As": 0.042, "S": 0.05}, "rms_displacement_by_axis_at_298_K_Å": {"Mn": {"a": 0.098, "b": 0.071, "c": 0.07}, "As": {"a": 0.114, "b": 0.077, "c": 0.079}, "S": {"a": 0.098, "b": 0.083, "c": 0.088}}}, "structure": {"cell": {"a": 11.625, "b": 3.39, "c": 5.941, "beta": 99.62}, "sites": [["Mn", "2a", 0, 0, 0], ["As", "2d", 0, 0.5, 0.5], ["S", "4i", 0.1188, 0, 0.3536], ["S", "4i", 0.386, 0, 0.1213]], "relaxed_in": "r²SCAN+rVV10", "starting_structure": "a calculated one from the Alexandria database"}, "ground_state": {"method": "r²SCAN+rVV10", "program": "dft", "energy_above_hull_meV_per_atom": 52, "magnetic_order": "ferromagnetic", "kind_of_order_is_decided_in_this_method": false}, "notes_on_the_results": {"notes": ["The zone's boundary is listed only where a wave doubles the cell. The softest mode there has 49% of its kinetic energy on S, 30% on As and 21% on Mn, and moves the atoms mostly along b.", "The spectrum has no gap wider than 6 cm⁻¹.", "The displacements are rough, since they rest on long waves that slide layers, chains or molecules past one another.", "The forces are those of its calculated ferromagnetic order at 0 K.", "The remaining notes are on the crystal's structure and ground state.", "The magnetic order is undecided, since the lowest states are too close to rank with confidence."]}, "run_times": {"this_property": ["r²SCAN+rVV10 single point, 67 runs (spin-polarised): from 25 s (6 atoms, 880 k-points) to 2.0 min (12 atoms, 936 k-points) on 16 vCPUs (AMD EPYC), summing to 65 min.", "phonopy, phonon spectrum and thermal properties from given force constants (6 atoms): 1 s on 4 vCPUs (Intel Xeon).", "phonopy, phonon density of states from given force constants (6 atoms): 1 s on 4 vCPUs (Intel Xeon).", "phonopy, phonon dispersion from given force constants (6 atoms): 2 s on 4 vCPUs (Intel Xeon).", "Together these used 17 vCPU-hours."]}}